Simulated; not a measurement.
{"formula": "(H3O)NO3", "space_group": "Pna2_1", "property": "phonon spectrum", "method": {"name": "harmonic phonons by finite displacements in r²SCAN+rVV10", "program": "The DFT code for the forces and phonopy 4.13 for the interpolation, with our own scripts for the force constants and sums", "known_error": "In our tests of r²SCAN on insulators without moments, the highest optical frequency at Γ, without any longitudinal shift, was typically 1.3% from the measured one (91 crystals) and the entropy at 298 K 1.2% (62), with nine in ten within about 6 and 4%, but one soft polar mode was 30% too low."}, "notes": ["The force constants are from frozen waves at 8 distinct wavevectors, on a superlattice that is at least 10 Å across.", "The LO–TO splitting is from Born charges and ε∞ found by perturbation theory with r²SCAN.", "The optical frequencies at Γ are without the shift of the longitudinal modes.", "The sums over the modes are given whether or not the crystal survives to each temperature, and leave out anharmonicity and thermal expansion.", "The low modes, which move whole molecules or free atoms against one another, weren't tested against measurement.", "An instability between the calculated wavevectors could be missed, as could a weak one to a uniform strain.", "The Debye temperature is that of a Debye spectrum with the same mean frequency, and can lie far from the usual one, which rests on the sound waves.", "The dispersion's lines are in the reciprocal axes of the conventional cell, and run from Γ up to the wave that doubles the primitive cell. A point with * is interpolated, which is least sure for the lowest branches, and can make a real mode imaginary. At ζ = 0 the longitudinal modes have their shift for that direction. Only the lowest and the highest modes are listed, and … stands for the rest.", "Wavevectors q are in the reciprocal axes of the conventional cell.", "The remaining notes are on the crystal's structure and ground state.", "In a crystal of molecules, the gap in r²SCAN+rVV10 was typically 35 to 45% narrower than by G₀W₀ in our tests."], "caution": "Some of these results are doubtful; see the notes after them.", "values": {"has_imaginary_modes": null, "highest_frequency_cm-1": 2996, "optical_frequencies_at_gamma_cm-1": [48, 72, 76, 78, 78, 90, 94, 95, 101, 126, 133, 136, 138, 145, 150, 155, 163, 164, 169, 169, 207, 239, 256, 260, 261, 262, 275, 277, 288, 288, 317, 338, 346, 712, 714, 726, 730, 747, 747, 747, 749, 763, 777, 795, 809, 810, 811, 812, 817, 818, 828, 838, 845, 849, 855, 874, 883, 1082, 1082, 1083, 1084, 1195, 1196, 1230, 1241, 1336, 1352, 1364, 1371, 1379, 1401, 1408, 1438, 1689, 1694, 1704, 1733, 1734, 1737, 1738, 1743, 2640, 2641, 2657, 2661, 2661, 2665, 2759, 2795, 2893, 2925, 2947, 2963], "highest_longitudinal_frequency_at_gamma_cm-1": 2996, "frequencies_at_zone_boundary_cm-1": {"q = (1/2, 0, 0)": [31, 31, 56, 56, 77, 77, 89, 89, 98, 98, 115, 115, 125, 125, 129, 129, 141, 141, 150, 150, 168, 168, 188, 188, 255, 255, 261, 261, 271, 271, 276, 276, 304, 304, 343, 343, 713, 713, 729, 729, 747, 747, 748, 748, 788, 788, 797, 797, 808, 808, 816, 816, 824, 824, 840, 840, 860, 860, 861, 861, 1082, 1082, 1084, 1084, 1215, 1215, 1246, 1246, 1344, 1344, 1369, 1369, 1384, 1384, 1438, 1438, 1691, 1691, 1718, 1718, 1736, 1736, 1739, 1739, 2641, 2641, 2661, 2661, 2661, 2661, 2776, 2776, 2914, 2914, 2957, 2957], "q = (0, 1/2, 0)": [42, 42, 52, 52, 65, 65, 84, 84, 89, 89, 100, 100, 110, 110, 133, 133, 150, 150, 162, 162, 163, 163, 192, 192, 250, 250, 264, 264, 280, 280, 286, 286, 327, 327, 341, 341, 719, 719, 723, 723, 747, 747, 749, 749, 775, 775, 803, 803, 810, 810, 815, 815, 828, 828, 841, 841, 851, 851, 879, 879, 1082, 1082, 1083, 1083, 1197, 1197, 1243, 1243, 1350, 1350, 1376, 1376, 1388, 1388, 1445, 1445, 1697, 1697, 1716, 1716, 1736, 1736, 1743, 1743, 2654, 2654, 2661, 2661, 2690, 2690, 2841, 2841, 2910, 2910, 2956, 2956], "q = (0, 0, 1/2)": [46, 46, 79, 79, 84, 84, 105, 105, 117, 117, 119, 119, 127, 127, 142, 142, 153, 153, 164, 164, 179, 179, 188, 188, 229, 229, 245, 245, 249, 249, 277, 277, 348, 348, 359, 359, 708, 708, 714, 714, 735, 735, 736, 736, 769, 769, 801, 801, 807, 807, 822, 822, 838, 838, 844, 844, 870, 870, 883, 883, 1080, 1080, 1081, 1081, 1200, 1200, 1242, 1242, 1388, 1388, 1395, 1395, 1396, 1396, 1449, 1449, 1694, 1694, 1709, 1709, 1727, 1727, 1730, 1730, 2655, 2655, 2655, 2655, 2758, 2758, 2831, 2831, 2892, 2892, 2963, 2963], "q = (1/2, 1/2, 0)": [56, 56, 58, 58, 73, 73, 77, 77, 104, 104, 107, 107, 121, 121, 130, 130, 141, 141, 150, 150, 178, 178, 182, 182, 257, 257, 261, 261, 277, 277, 280, 280, 325, 325, 330, 330, 720, 720, 722, 722, 747, 747, 747, 747, 788, 788, 797, 797, 813, 813, 821, 821, 828, 828, 830, 830, 861, 861, 861, 861, 1083, 1083, 1083, 1083, 1214, 1214, 1241, 1241, 1360, 1360, 1367, 1367, 1383, 1383, 1433, 1433, 1705, 1705, 1706, 1706, 1737, 1737, 1738, 1738, 2657, 2657, 2658, 2658, 2718, 2718, 2736, 2736, 2934, 2934, 2936, 2936], "q = (0, 1/2, 1/2)": [61, 61, 65, 65, 82, 82, 94, 94, 103, 103, 125, 125, 140, 140, 146, 146, 155, 155, 165, 165, 181, 181, 183, 183, 229, 229, 245, 245, 258, 258, 277, 277, 341, 341, 361, 361, 707, 707, 714, 714, 734, 734, 737, 737, 768, 768, 798, 798, 809, 809, 824, 824, 836, 836, 845, 845, 868, 868, 884, 884, 1080, 1080, 1081, 1081, 1200, 1200, 1244, 1244, 1380, 1380, 1385, 1385, 1408, 1408, 1445, 1445, 1694, 1694, 1712, 1712, 1726, 1726, 1732, 1732, 2647, 2647, 2660, 2660, 2757, 2757, 2822, 2822, 2902, 2902, 2963, 2963], "q = (1/2, 1/2, 1/2)": [78, 78, 82, 82, 93, 93, 95, 95, 121, 121, 121, 121, 130, 130, 131, 131, 152, 152, 164, 164, 182, 182, 182, 182, 241, 241, 250, 250, 254, 254, 262, 262, 343, 343, 357, 357, 709, 709, 712, 712, 734, 734, 737, 737, 787, 787, 795, 795, 812, 812, 814, 814, 838, 838, 842, 842, 874, 874, 874, 874, 1080, 1080, 1081, 1081, 1220, 1220, 1222, 1222, 1379, 1379, 1385, 1385, 1420, 1420, 1430, 1430, 1700, 1700, 1705, 1705, 1725, 1725, 1729, 1729, 2647, 2647, 2661, 2661, 2778, 2778, 2793, 2793, 2922, 2922, 2924, 2924], "q = (1/2, 0, 1/2)": [88, 88, 88, 88, 103, 103, 103, 103, 112, 112, 112, 112, 130, 130, 130, 130, 153, 153, 153, 153, 185, 185, 185, 185, 242, 242, 242, 242, 257, 257, 257, 257, 352, 352, 352, 352, 711, 711, 711, 711, 735, 735, 735, 735, 791, 791, 791, 791, 813, 813, 813, 813, 839, 839, 839, 839, 874, 874, 874, 874, 1080, 1080, 1080, 1080, 1221, 1221, 1221, 1221, 1388, 1388, 1388, 1388, 1422, 1422, 1422, 1422, 1700, 1700, 1700, 1700, 1728, 1728, 1728, 1728, 2655, 2655, 2655, 2655, 2782, 2782, 2782, 2782, 2924, 2924, 2924, 2924]}, "dispersion_cm-1": {"(ζ, 0, 0)": {"ζ = 0": [0, 0, 0, 48, 72, 76, 78, 78, 90, 94, 95, 101, 126, 133, 138, 141, 145, "…", 2795, 2893, 2925, 2947, 2996], "ζ = 1/4*": [17, 31, 42, 50, 72, 77, 78, 84, 89, 103, 104, 111, 122, 125, 138, "…", 2789, 2898, 2934, 2936, 2984], "ζ = 1/2": [31, 31, 56, 56, 77, 77, 89, 89, 98, 98, 115, 115, 125, 125, 129, 129, 141, 141, 150, 150, 168, 168, 188, 188, 255, 255, 261, 261, 271, 271, "…", 2661, 2661, 2661, 2661, 2776, 2776, 2914, 2914, 2957, 2957]}, "(0, ζ, 0)": {"ζ = 0": [0, 0, 0, 48, 72, 76, 78, 78, 90, 94, 95, 101, 126, 133, 136, 138, 145, "…", 2864, 2893, 2926, 2947, 2963], "ζ = 1/4*": [23, 28, 38, 53, 67, 69, 75, 82, 91, 95, 97, 102, 116, 128, 129, "…", 2858, 2898, 2921, 2950, 2961], "ζ = 1/2": [42, 42, 52, 52, 65, 65, 84, 84, 89, 89, 100, 100, 110, 110, 133, 133, 150, 150, 162, 162, 163, 163, 192, 192, 250, 250, 264, 264, 280, 280, "…", 2661, 2661, 2690, 2690, 2841, 2841, 2910, 2910, 2956, 2956]}, "(0, 0, ζ)": {"ζ = 0": [0, 0, 0, 48, 73, 76, 78, 78, 90, 94, 95, 102, 126, 133, 136, 138, 145, 150, "…", 2886, 2893, 2925, 2947, 2963], "ζ = 1/4*": [19, 46, 66, 77, 85, 86, 89, 91, 91, 106, 121, 123, 128, 131, 133, "…", 2869, 2884, 2916, 2955, 2964], "ζ = 1/2": [46, 46, 79, 79, 84, 84, 105, 105, 117, 117, 119, 119, 127, 127, 142, 142, 153, 153, 164, 164, 179, 179, 188, 188, 229, 229, 245, 245, 249, 249, "…", 2655, 2655, 2758, 2758, 2831, 2831, 2892, 2892, 2963, 2963]}}, "density_of_states": {"bin_width_cm-1": 200, "percent_of_modes": [25, 13, 0, 12, 13, 5, 9, 3, 8, 0, 0, 0, 0, 7, 5]}, "mean_frequency_cm-1": 968, "mean_frequency_by_element_cm-1": {"N": 940, "H": 1628, "O": 480}, "debye_temperature_of_the_mean_frequency_K": 1857, "widest_gap_cm-1": 889, "branch_groups": [{"branches": 24, "range_cm-1": [0, 208], "kinetic_energy_percent": {"O": 88}}, {"branches": 12, "range_cm-1": [224, 361], "kinetic_energy_percent": {"O": 87}}, {"branches": 8, "range_cm-1": [706, 756], "kinetic_energy_percent": {"O": 77, "H": 18}}, {"branches": 16, "range_cm-1": [763, 884], "kinetic_energy_percent": {"H": 64, "N": 20, "O": 16}}, {"branches": 4, "range_cm-1": [1080, 1084], "kinetic_energy_percent": {"O": 99}}, {"branches": 4, "range_cm-1": [1195, 1250], "kinetic_energy_percent": {"H": 87, "O": 10}}, {"branches": 8, "range_cm-1": [1336, 1464], "kinetic_energy_percent": {"N": 67, "O": 27}}, {"branches": 8, "range_cm-1": [1689, 1749], "kinetic_energy_percent": {"H": 94}}, {"branches": 12, "range_cm-1": [2638, 2996], "kinetic_energy_percent": {"H": 92}}], "zero_point_energy_meV_per_atom": 180.0, "vibrational_free_energy_meV_per_atom": {"50 K": 180, "100 K": 178, "200 K": 171, "298 K": 159, "600 K": 102, "1000 K": -14}, "vibrational_entropy_J_per_K_mol_atoms": {"50 K": 1.4, "100 K": 4.4, "200 K": 9.4, "298 K": 13.3, "600 K": 23.0, "1000 K": 32.5}, "isochoric_heat_capacity_J_per_K_mol_atoms": {"50 K": 2.8, "100 K": 5.8, "200 K": 8.8, "298 K": 11.2, "600 K": 16.6, "1000 K": 20.3}, "isochoric_specific_heat_at_298_K_J_per_g_K": 1.11, "mean_on_site_force_constant_N_per_m": {"N": 961, "H": 202, "O": 459}, "rms_displacement_along_one_axis_at_298_K_Å": null, "rms_displacement_along_one_axis_at_0_K_Å": null, "rms_displacement_by_axis_at_298_K_Å": null}, "structure": {"cell": {"a": 6.065, "b": 8.47, "c": 5.391}, "sites": [["N", "4a", 0.201, 0.0927, 0], ["H", "4a", 0.0823, 0.2468, 0.3237], ["H", "4a", 0.1109, 0.3621, 0.5716], ["H", "4a", 0.1182, 0.1695, 0.6063], ["O", "4a", 0.0473, 0.2585, 0.5076], ["O", "4a", 0.1081, 0.222, 0.04], ["O", "4a", 0.2141, 0.04, 0.7832], ["O", "4a", 0.2188, 0.5156, 0.6766]], "relaxed_in": "r²SCAN+rVV10", "starting_structure": "a calculated one from the Materials Project"}, "ground_state": {"method": "r²SCAN+rVV10", "program": "dft", "energy_above_hull_meV_per_atom": 0, "magnetic_order": "none"}, "notes_on_the_results": {"notes": ["The zone's boundary is listed only where a wave doubles the cell. The softest mode there has 79% of its kinetic energy on O and 17% on N, and moves the atoms mostly along c.", "A mode at Γ or on the zone's boundary is too soft, beside the calculation's noise, to be sure of its frequency or that it's real, so the displacements are unsettled and may be far off, and the sums at 50 to 200 K are less sure than the rest.", "The remaining notes are on the crystal's structure and ground state.", "Learned potentials relaxed some other structures of this formula and put them higher, and DFT didn't calculate them, so one may still be lower."]}, "run_times": {"this_property": ["r²SCAN+rVV10 single point (32 atoms, 64 k-points): 33 s on 4 vCPUs (Intel Xeon).", "r²SCAN+rVV10 single point, 216 runs: from 7 s (32 atoms, 64 k-points) to 44 s (64 atoms, 32 k-points) on 16 vCPUs, summing to 74 min.", "r²SCAN DFPT permittivity and Born charges with their ground state (32 atoms, 36 k-points, further k-points of its own for the field's response): 13 s on 16 vCPUs (AMD EPYC).", "phonopy, phonon spectrum and thermal properties from given force constants (32 atoms): 17 s on 4 vCPUs (Intel Xeon).", "phonopy, phonon density of states from given force constants (32 atoms): 3 s on 4 vCPUs (Intel Xeon).", "phonopy, phonon dispersion from given force constants (32 atoms): 2 s on 4 vCPUs (Intel Xeon).", "Together these used 20 vCPU-hours."]}}